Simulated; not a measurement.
{"formula": "CaCe3V4O16", "space_group": "P-4m2", "property": "magnetic ground state among collinear orders", "method": {"name": "r²SCAN+U (U = 1 eV on Ce and 1 eV on V)", "program": "dft", "known_error": "On oxides and halides of Ce and uranium we have tested it on only two measured magnets, which are too few to give its error."}, "notes": ["The moments are spins alone, and a site's is that within a sphere whose radius is about 0.4 of its atom's shortest bond.", "A label such as Ce1 counts that element's sites, in the structure's order.", "The polarisation is averaged over about 0.1 eV."], "caution": "Some of these results are doubtful; see the notes after them.", "structure": {"cell": {"a": 7.286, "c": 6.44}, "sites": [["Ca", "1a", 0, 0, 0], ["Ce", "1c", 0.5, 0.5, 0.5], ["Ce", "2g", 0, 0.5, 0.2506], ["V", "1b", 0.5, 0.5, 0], ["V", "1d", 0, 0, 0.5], ["V", "2g", 0, 0.5, 0.7525], ["O", "4j", 0.1845, 0, 0.6651], ["O", "4j", 0.3221, 0, 0.079], ["O", "4k", 0.1819, 0.5, 0.5791], ["O", "4k", 0.3205, 0.5, 0.17]], "relaxed_in": "r²SCAN+U (U = 1 eV on Ce and 1 eV on V)", "starting_structure": "a calculated one from the Materials Project"}, "values": {"magnetic_order": "ferromagnetic", "kind_of_order_is_decided_in_this_method": false, "net_moment_μB_per_formula_unit": 2.0, "magnetisation_T": 0.068, "site_moments_μB": {"Ce1": 0.68, "Ce2": 0.62}, "spin_polarisation_at_fermi_level_percent": 100, "whole_band_gap_of_the_insulating_spin_eV": 3.25, "list_of_orders": [{"order": "parallel spins", "energy_meV_per_magnetic_atom": 0}, {"order": "spins opposed in half of the Ce1–Ce2 pairs at 3.98 Å, half at 6.05 Å and none of the Ce1–Ce1 pairs at 6.44 Å", "energy_meV_per_magnetic_atom": 2.2}, {"order": "spins opposed in none of the Ce1–Ce2 pairs at 3.98 Å, all at 6.05 Å and all of the Ce1–Ce1 pairs at 6.44 Å", "energy_meV_per_magnetic_atom": 4.4}, {"order": "spins opposed in all of the Ce1–Ce2 pairs at 3.98 Å, all at 6.05 Å and none of the Ce1–Ce1 pairs at 6.44 Å", "energy_meV_per_magnetic_atom": 4.9}]}, "ground_state": {"method": "r²SCAN+U", "program": "dft", "energy_above_hull_meV_per_atom": 0}, "notes_on_the_results": {"notes": ["By their coarse meshes of k-points, the list's energies can be several meV off.", "The magnetic order is undecided, since the lowest states are too close to rank with confidence. One of them has opposed spins and no net moment, and the values are for another.", "This is the lowest state found from 21 collinear starts. The list's distances and energies, per Ce, are from rougher runs with fewer k-points, on the structure relaxed from parallel spins. With the full k-points, and relaxed only where that promised a gain, the best other state lies 1.8 meV per Ce higher. The list leaves out further states, from +5.6 up.", "The electrons with a U may settle in several states, and this is the lowest that a search found in this cell. The moment on Ce is the spin alone, without the orbital moment, which opposes the spin and is usually larger. A run that starts from free atoms' orbitals, with high parallel spins, ends instead in another metallic state. That lies 4 meV per atom above the lowest state that a search of the orbitals finds, with both on a starting guess that a learned potential had relaxed and DFT hadn't.", "The ground state's Fermi level lies less than 0.1 eV above a gap of about 1.9 eV, with 2 electrons between them for every 24 atoms, and less than 0.1 eV below a gap of about 1.1 eV, with 1 hole between them for every 24 atoms. It is a half-metal, with its gap in the minority spin.", "The crystal comes out as a metal with its U, which suits insulators: a U favours moments, and an order of charges or orbitals that would open a gap can be missed."]}}